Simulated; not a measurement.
{"formula": "La2Pd5Ga5", "space_group": "Pmmm", "property": "plasma frequency and Fermi velocity", "method": {"name": "r²SCAN", "program": "The DFT code and BoltzTraP2 26.3.1", "known_error": "In our tests on 28 metals, its plasma frequencies missed the measured ones by 13% in the median and were mostly too high, most of all in the magnets Fe and FeSn, at 1.7 and 2.6 times the measured."}, "notes": ["BoltzTraP2 interpolated the bands from 1089 irreducible k-points. The sums over the Fermi surface are at 300 K, without spin–orbit coupling. The plasma frequency is Drude's, unscreened. All electrons are taken to have one mean free path λ, which isn't calculated. Correlations that make electrons heavier are left out."], "structure": {"cell": {"a": 4.332, "b": 5.387, "c": 9.452}, "sites": [["La", "1a", 0, 0, 0], ["La", "1g", 0, 0.5, 0.5], ["Pd", "1d", 0.5, 0, 0.5], ["Pd", "2q", 0, 0, 0.3133], ["Pd", "2r", 0, 0.5, 0.1645], ["Ga", "1f", 0.5, 0.5, 0], ["Ga", "4v", 0.5, 0.2534, 0.2603]], "relaxed_in": "r²SCAN", "starting_structure": "a calculated one from the Alexandria database"}, "values": {"plasma_frequency_eV": 4.48, "rms_fermi_velocity_1e5_m_per_s": 5.27, "resistivity_times_mean_free_path_1e-16_ohm_m2": 14.1, "lowest_plasma_frequency_eV": 4.38, "highest_plasma_frequency_eV": 4.54, "resistivity_times_mean_free_path_along_best_axis_1e-16_ohm_m2": 13.4, "resistivity_times_mean_free_path_along_worst_axis_1e-16_ohm_m2": 15.2}, "ground_state": {"method": "r²SCAN", "program": "dft", "energy_above_hull_meV_per_atom": 36, "magnetic_order": "none"}, "notes_on_the_results": {"notes": ["The plasma frequency is 4.54 eV along a, 4.52 along b and 4.38 along c, with a root mean square of 4.48. On their own k-mesh, these sums have 0.51 states per eV and atom at the Fermi level.", "The resistivity times λ is 13.4 × 10⁻¹⁶ Ω m² along b, 13.9 along a and 15.2 along c, with a harmonic mean of 14.1."]}, "run_times": {"this_property": ["r²SCAN single point with band energies, 7 runs (12 atoms, 210 k-points): from 13 s (bands at 72 k-points) to 46 s (bands at 1,089 k-points) on 16 vCPUs (AMD EPYC), summing to 3.0 min.", "BoltzTraP2, band interpolation and Boltzmann transport, 4 runs (12 atoms, 8 bands): from 5 s (165 irreducible k-points) to 12 s (1,089 irreducible k-points) on 4 vCPUs (AMD EPYC), summing to 31 s.", "Together these used 51 vCPU-minutes."]}}